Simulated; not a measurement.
{"material": "GaN with Sc on 41.7% of the cation sites, stress-free", "wanted": "its permittivity, stiffness and piezoelectric constants", "series": ["GaN with n Sc on cation sites, in a cell of 48 formula units, stress-free: the number n changes", "GaN with 20 X on cation sites, in a cell of 48 formula units, stress-free: the element X changes", "GaN with 20 Sc on cation sites, in a cell of 48 formula units, stress-free: the dopants' arrangement changes"], "method": "Plane-wave PAW DFT in our DFT code, at 0 K, in a neutral periodic cell of 48 formula units, Ga28Sc20N48, with a smooth cutoff centred at 570 eV (510 in HSE06). Structures were searched with the learned potential PET-MAD, and relaxed on the forces of r²SCAN+rVV10. The cations are in one fixed quasi-random arrangement. The cell's a and c are relaxed, and it keeps its hexagonal shape. Values in r²SCAN, PBEsol, LDA and HSE06 are each relaxed again in that functional, on its own lattice. Gaps are between the last filled and the first empty level on four k-points that include Γ, after a search for lower electronic states. Optical permittivities and Born charges are by perturbation theory, on k-points that our DFT code refines. The ions' harmonic response, the stiffness and the Berry phases are by finite differences on a shifted 2×2×2 k-mesh, and in HSE06 on those four points.", "definitions": "Permittivities are relative and at fixed strain, stiffnesses are at fixed field, and piezoelectric constants are the proper ones. All are those of one domain, with no part from moving walls, hopping defects or a change of phase. Axis 3 is c, from a cation to the anion that it bonds along c, and the tensors are averaged about it. d33f = e33/C33 and e31f = e31 − e33·C13/C33 are a clamped film's, kt² = e33²/(e33² + ε₀·ε33·C33), and the sound speed is the longitudinal one at open circuit. The effective polar frequency is that at which one vibration with all the Born charges' strength would give the ions' part of the permittivity. The shifts are means along axis 3, for a field or a strain along it, and linearity is tested only there. Coordinations are Hoppe's effective ones.", "known_errors": ["Mean errors of r²SCAN+rVV10 against measurements at room temperature, with marks that were set beforehand: undoped wurtzites' stiffness, 5% on 15 values (mark 10%); undoped wurtzites' piezoelectric constants, 17% on 6 values (mark 20%); undoped wurtzites' static permittivity, 8% on 5 values (mark 15%); d33 in wurtzite alloys other than AlScN, 57% on 4 values (mark 30%), which misses; their gain in d33, 37% on 6 changes with doping (mark 50%); wurtzites' optical permittivity, 12% on 11 values (mark 10%) and 37% on 5 changes with doping (mark 50%), which misses.", "For GaN alone, the sizes were off by these amounts: static permittivity +0 to +1% (2 values); stiffness −2 to +5% (5 values); optical permittivity +1% (1 value).", "Most alloys' measured values are films' or resonators', and laboratories differ by up to about half, so that error may not all be the method's. Strained films, GaN's piezoelectric constants and hosts other than AlN, GaN and ZnO weren't checked against measurements.", "Against denser k-meshes, in three alloys, the semilocal permittivities, stiffnesses and e33 moved by 0.2% at most, and the shears' e by under 2%.", "In 8 polar cells VASP, along our DFT code's patterns of shifts, differed on average by 12.6% in the ions' part of ε33, 1.2% in e33 and 0.3% in C33.", "In 12 nitride alloys, the standard deviation between two or three quasi-random arrangements was 0 to 8% in e33, 1 to 12% in d33f and 0 to 5% in ε33."], "phases": {"wurtzite": {"static_permittivity_33": {"r²SCAN+rVV10": 13.78, "r²SCAN": 13.78, "PBEsol": 14.56, "LDA": 14.25, "HSE06": 13.27}, "static_permittivity_11": {"r²SCAN+rVV10": 10.86, "r²SCAN": 10.94, "PBEsol": 11.49, "LDA": 11.2, "HSE06": 10.49}, "optical_permittivity_33": {"r²SCAN+rVV10": 6.01, "r²SCAN": 5.99, "PBEsol": 6.56, "LDA": 6.49, "HSE06": 5.58}, "optical_permittivity_11": {"r²SCAN+rVV10": 5.82, "r²SCAN": 5.8, "PBEsol": 6.32, "LDA": 6.25, "HSE06": 5.41}, "e33_C_per_m2": {"r²SCAN+rVV10": 1.99, "r²SCAN": 1.86, "PBEsol": 1.96, "LDA": 2.11, "HSE06": 1.87}, "e31_C_per_m2": {"r²SCAN+rVV10": -0.58, "r²SCAN": -0.53, "PBEsol": -0.56, "LDA": -0.61, "HSE06": -0.54}, "e15_C_per_m2": {"r²SCAN+rVV10": -0.24, "r²SCAN": -0.22, "PBEsol": -0.24, "LDA": -0.26, "HSE06": -0.22}, "d33_pm_per_V": {"r²SCAN+rVV10": 19.5, "r²SCAN": 17.0, "PBEsol": 20.4, "LDA": 22.5, "HSE06": 16.5}, "d31_pm_per_V": {"r²SCAN+rVV10": -7.4, "r²SCAN": -6.5, "PBEsol": -7.7, "LDA": -8.5, "HSE06": -6.2}, "d15_pm_per_V": {"r²SCAN+rVV10": -3.1, "r²SCAN": -2.8, "PBEsol": -3.3, "LDA": -3.5, "HSE06": -2.8}, "d33f_pm_per_V": {"r²SCAN+rVV10": 9.93, "r²SCAN": 9.07, "PBEsol": 10.27, "LDA": 10.75, "HSE06": 8.95}, "e31f_C_per_m2": {"r²SCAN+rVV10": -1.86, "r²SCAN": -1.67, "PBEsol": -1.84, "LDA": -2.06, "HSE06": -1.66}, "thickness_coupling_kt2_percent": {"r²SCAN+rVV10": 13.9, "r²SCAN": 12.1, "PBEsol": 13.5, "LDA": 15.2, "HSE06": 12.4}, "C33_GPa": {"r²SCAN+rVV10": 201, "r²SCAN": 205, "PBEsol": 191, "LDA": 196, "HSE06": 209}, "C11_GPa": {"r²SCAN+rVV10": 275, "r²SCAN": 273, "PBEsol": 262, "LDA": 278, "HSE06": 280}, "C12_GPa": {"r²SCAN+rVV10": 143, "r²SCAN": 138, "PBEsol": 138, "LDA": 149, "HSE06": 139}, "C13_GPa": {"r²SCAN+rVV10": 129, "r²SCAN": 125, "PBEsol": 124, "LDA": 135, "HSE06": 126}, "C44_GPa": {"r²SCAN+rVV10": 76, "r²SCAN": 76, "PBEsol": 71, "LDA": 74, "HSE06": 80}, "sound_speed_along_c_km_per_s": {"r²SCAN+rVV10": 6.9, "r²SCAN": 6.93, "PBEsol": 6.71, "LDA": 6.77, "HSE06": 7.0}, "gap_eV": {"r²SCAN+rVV10": 3.02, "r²SCAN": 3.04, "PBEsol": 2.58, "LDA": 2.76, "HSE06": 3.81}, "lattice_constants_A": {"r²SCAN+rVV10": [3.333, 5.182], "r²SCAN": [3.337, 5.203], "PBEsol": [3.331, 5.18], "LDA": [3.303, 5.125], "HSE06": [3.336, 5.2]}, "what_explains_them_in_r²SCAN+rVV10": {"c_over_a": 1.555, "mean_u": 0.3897, "least_and_most_buckling_of_a_column_A": [0.45, 0.65], "volume_per_cation_site_A3": 24.93, "density_g_per_cm3": 4.89, "by_element": {"Ga": {"coordination": 4.0, "bond_A": 1.965, "bader_charge_e": 1.64, "born_charge_11_33_e": [2.74, 2.83], "shift_against_N_pm_per_MV_per_cm": 0.29, "shift_against_N_pm_per_percent_of_strain": 0.88}, "Sc": {"coordination": 4.0, "bond_A": 2.078, "bader_charge_e": 1.89, "born_charge_11_33_e": [3.04, 3.28], "shift_against_N_pm_per_MV_per_cm": 0.42, "shift_against_N_pm_per_percent_of_strain": 2.22}, "N": {"coordination": 3.9, "bond_A": 2.004, "bader_charge_e": -1.74, "born_charge_11_33_e": [-2.87, -3.02]}}, "largest_shear_stress_that_the_held_shape_leaves_GPa": 0.4, "effective_polar_frequency_11_33_per_cm": [537, 457], "ions'_part_of_the_permittivity_33": {"linear": 7.77, "between fields of ±1 MV/cm": 7.77}, "with_the_ions_clamped": {"e33_C_per_m2": -0.86, "C33_GPa": 336}, "ions'_part_of_e33_C_per_m2": {"linear": 2.85, "between strains of ±0.5%": 2.85}}}}, "changes": {"from": "GaN, stress-free", "the wurtzite phase's static permittivity along c": {"r²SCAN+rVV10": 3.24, "r²SCAN": 3.15, "PBEsol": 3.37, "LDA": 3.55, "HSE06": 2.99, "methods_agree_on_the_sign": "yes"}, "the wurtzite phase's e33, in C/m²": {"r²SCAN+rVV10": 1.2, "r²SCAN": 1.13, "PBEsol": 1.21, "LDA": 1.3, "HSE06": 1.1, "methods_agree_on_the_sign": "yes"}, "the wurtzite phase's d33 with its plane clamped, in pm/V": {"r²SCAN+rVV10": 7.97, "r²SCAN": 7.25, "PBEsol": 8.31, "LDA": 8.77, "HSE06": 7.03, "methods_agree_on_the_sign": "yes"}, "the wurtzite phase's thickness coupling kt², in %": {"r²SCAN+rVV10": 12.3, "r²SCAN": 10.7, "PBEsol": 12.0, "LDA": 13.5, "HSE06": 10.8, "methods_agree_on_the_sign": "yes"}, "the wurtzite phase's C33, in GPa": {"r²SCAN+rVV10": -203, "r²SCAN": -194, "PBEsol": -191, "LDA": -213, "HSE06": -192, "methods_agree_on_the_sign": "yes"}}, "r²SCAN+rVV10_structure_of_the_wurtzite_phase": {"cell_A": [[9.999, 0.0, 0.0], [0.0, 11.546, 0.0], [0.0, 0.0, 10.364]], "fractional_positions": {"Ga": "0.9983 0.0037 0.9985; 0.1668 0.2435 0.9987; 0.9939 0.0040 0.5045; 0.1552 0.2528 0.5051; 0.9956 0.1683 0.7538; 0.1609 0.4133 0.7530; 0.9958 0.6685 0.2561; 0.1593 0.9193 0.2541; 0.9929 0.4963 0.5079; 0.9965 0.6681 0.7473; 0.1616 0.9203 0.7501; 0.3338 0.1707 0.2587; 0.5023 0.4112 0.2593; 0.5090 0.2486 0.5054; 0.5015 0.7508 0.0015; 0.5078 0.9206 0.2536; 0.5028 0.9139 0.7500; 0.8337 0.2501 0.9982; 0.6740 0.0012 0.5065; 0.8340 0.2498 0.5087; 0.6737 0.1647 0.7520; 0.8326 0.4159 0.7524; 0.6631 0.4968 0.9996; 0.8362 0.9128 0.2548; 0.6778 0.5000 0.5044; 0.8324 0.7481 0.5041; 0.6723 0.6680 0.7553; 0.8388 0.9185 0.7478", "Sc": "0.0013 0.1608 0.2475; 0.1622 0.4130 0.2455; 0.9964 0.4973 0.9883; 0.1598 0.7568 0.0002; 0.1559 0.7539 0.4956; 0.3319 0.0001 0.0047; 0.5001 0.2519 0.9960; 0.3338 0.0027 0.4847; 0.3294 0.1635 0.7380; 0.5073 0.4177 0.7381; 0.3371 0.4974 0.9998; 0.3338 0.6710 0.2476; 0.3292 0.4947 0.4939; 0.5110 0.7526 0.4993; 0.3322 0.6707 0.7490; 0.6721 0.9970 0.9921; 0.6677 0.1636 0.2521; 0.8315 0.4176 0.2495; 0.8353 0.7523 0.9940; 0.6693 0.6657 0.2429", "N": "0.9969 0.9904 0.1871; 0.1746 0.2407 0.1877; 0.9946 0.1667 0.4493; 0.1496 0.4126 0.4456; 0.9990 0.0049 0.6925; 0.1517 0.2535 0.6927; 0.9984 0.1681 0.9447; 0.1676 0.4045 0.9442; 0.9980 0.5111 0.1880; 0.1571 0.7558 0.2057; 0.9871 0.6578 0.4462; 0.1512 0.9265 0.4403; 0.9979 0.5002 0.7004; 0.1554 0.7565 0.6984; 0.9999 0.6661 0.9331; 0.1582 0.9272 0.9384; 0.3344 0.0018 0.2138; 0.4934 0.2502 0.1997; 0.3316 0.1832 0.4526; 0.5154 0.4126 0.4530; 0.3337 0.9869 0.6895; 0.5117 0.2419 0.6948; 0.3279 0.1671 0.9375; 0.5068 0.4200 0.9356; 0.3412 0.4947 0.2071; 0.5020 0.7622 0.1930; 0.3339 0.6703 0.4508; 0.5160 0.9245 0.4412; 0.3224 0.4959 0.6968; 0.5131 0.7509 0.6983; 0.3362 0.6719 0.9543; 0.4994 0.9091 0.9384; 0.6733 0.9919 0.1932; 0.8352 0.2496 0.1860; 0.6724 0.1651 0.4534; 0.8342 0.4115 0.4519; 0.6705 0.9990 0.6977; 0.8336 0.2508 0.6977; 0.6748 0.1690 0.9417; 0.8213 0.4113 0.9414; 0.6553 0.4928 0.1881; 0.8420 0.7539 0.1943; 0.6783 0.6598 0.4426; 0.8347 0.9151 0.4467; 0.6820 0.5085 0.6922; 0.8338 0.7529 0.6956; 0.6604 0.6612 0.9473; 0.8458 0.9214 0.9333"}}, "run_times": ["one phase's search with PET-MAD, and its r²SCAN+rVV10 relaxations in our DFT code, 2 runs (96 atoms): 163 to 249 s each on 4 vCPUs (AMD EPYC).", "r²SCAN+rVV10 relaxations and responses to fields and strains, for 1 phase, in our DFT code (96 atoms): 122 s on one H200.", "the phases relaxed again in r²SCAN, in our DFT code, with steps from PET-MAD (96 atoms): 86 s on 4 vCPUs (AMD EPYC).", "r²SCAN relaxations and responses to fields and strains, for 1 phase, in our DFT code (96 atoms): 81 s on one H200.", "the phases relaxed again in PBEsol, in our DFT code, with steps from PET-MAD (96 atoms): 44 s on 4 vCPUs (AMD EPYC).", "PBEsol relaxations and responses to fields and strains, for 1 phase, in our DFT code (96 atoms): 76 s on one H200.", "the phases relaxed again in LDA, in our DFT code, with steps from PET-MAD (96 atoms): 57 s on 4 vCPUs (AMD EPYC).", "LDA relaxations and responses to fields and strains, for 1 phase, in our DFT code (96 atoms): 63 s on one H200.", "HSE06 relaxations and responses to fields and strains, for 1 phase, in our DFT code (96 atoms): 207 s on one H200."]}